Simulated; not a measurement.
{"formula": "NaBeCl3", "space_group": "P-1", "property": "effective masses", "method": {"name": "r²SCAN+rVV10 without spin–orbit coupling or phonons, as the bare bands' conductivity masses, averaged over each edge's carriers at 300 K", "program": "The DFT code and BoltzTraP2 26.3.1", "known_error": "We have no test on bands as narrow as its holes', whose masses depend strongly on the functional, and whose real carriers often hop as small polarons, while in our tests the electrons' masses of 12 semiconductors were 8% off HSE06's."}, "notes": ["A carrier's mass is the harmonic mean over directions.", "The distance to the next band is the least at one k-point, among the states within 0.1 eV of the edge.", "Coordinates of k are in the reciprocal axes of the conventional cell.", "The remaining notes are on the crystal's structure and ground state.", "The gap of a halide in r²SCAN+rVV10 is typically 25 to 35% too narrow, by our tests."], "values": {"electron_mass_mₑ": 0.47, "electron_masses_by_direction_mₑ": {"at 12° from [01−1]": 0.45, "at 13° from [011]": 0.46, "at 6° from the normal to the bc plane": 0.5}, "electron_density_of_states_mass_mₑ": 0.46, "effective_density_of_conduction_states_at_300_K_per_cm3": 7.9e+18, "conduction_bottom_at": "Γ", "distance_to_the_next_conduction_band_eV": 1.69, "hole_mass_mₑ": 4.1, "hole_masses_by_direction_mₑ": {"at 7° from [011]": 2.0, "at 7° from the normal to the bc plane": 5.1, "at 4° from [01−1]": 23}, "hole_density_of_states_mass_mₑ": 8.9, "effective_density_of_valence_states_at_300_K_per_cm3": 6.7e+20, "valence_top_at": "near k = (0, −0.35, 0.33)", "distance_to_the_next_valence_band_eV": 0.0}, "structure": {"cell": {"a": 6.581, "b": 6.63, "c": 6.907, "alpha": 67.94, "beta": 61.09, "gamma": 61.88}, "sites": [["Na", "2i", 0.0595, 0.246, 0.2456], ["Be", "2i", 0.2933, 0.1421, 0.6409], ["Cl", "2i", 0.048, 0.8187, 0.3016], ["Cl", "2i", 0.3091, 0.3312, 0.7925], ["Cl", "2i", 0.4912, 0.2064, 0.2926]], "relaxed_in": "r²SCAN+rVV10", "starting_structure": "a calculated one from the Alexandria database"}, "ground_state": {"method": "r²SCAN+rVV10", "program": "dft", "energy_above_hull_meV_per_atom": 26, "magnetic_order": "none"}, "run_times": {"this_property": ["r²SCAN+rVV10 single point with band energies, 5 runs (10 atoms, 48 k-points): from 10 s to 20 s (both of those: bands at 320 k-points) on 16 vCPUs (Intel Xeon), summing to 70 s.", "r²SCAN+rVV10 single point with band energies (10 atoms, 48 k-points, bands at 1 k-point): 10 s on 4 vCPUs (Intel Xeon).", "BoltzTraP2, band interpolation and Boltzmann transport (10 atoms, 6 bands, 659 irreducible k-points): 11 s on 4 vCPUs (AMD EPYC).", "Together these used 20 vCPU-minutes."]}}